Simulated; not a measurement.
{"title": "Ti dissolved in RhAl", "series": ["Guests in RhAl, on the Al site", "Guests in RhAl, on the Rh site", "Ti in intermetallic compounds, on a host atom's site"], "method": "Plane-wave PAW DFT in our DFT code, in a neutral periodic cell of the ideal crystal, of fixed size, at 0 K, with no zero-point energy or spin–orbit coupling. The learned potential PET-OMat-S 1.0 proposed starting structures, and gives none of the values. r²SCAN relaxed them with quicker settings: a 2×2×2 k-mesh, a smearing of 0.2 eV, coarser grids, larger cores for a host's late metals, and plane waves that fade out around 390 eV. r²SCAN's energies are single points at those structures, on a 8×8×8 mesh (interpolated from a coarser one) with that cutoff at 450 eV and a search for lower electronic and magnetic states, and are extrapolated from a smearing of 0.1 eV to none. PBEsol, RPBE and optB86b-vdW gave single points on the coarse mesh, with spin only where r²SCAN has moments and with those structures stretched to each one's own lattice, and take r²SCAN's correction for the mesh.", "definitions": "A solution energy is that of putting one guest atom in the crystal, and is positive where that costs energy. The guest comes from hexagonal close-packed Ti. A removed host atom goes to a reservoir at either of two limits. Each is where the host meets that pure element (face-centred cubic Rh; face-centred cubic Al) or, if that comes first, where the other element's vacancies cost nothing. Each method has its own limits, which are named as in r²SCAN. These are outer bounds, which ignore antisites, the host's other compounds and any that the guest would form. A relaxation volume is by how much the defect would swell a free crystal, from the cell's pressure. The strain energy is roughly what that swelling would take off the solution energy, and hasn't been taken off. A route's highest saddle includes the making of any vacancy, and so is its activation energy in equilibrium, along its easiest direction. Routes and sites that aren't listed aren't compared, and may be lower.", "known_errors": "These solution energies haven't been checked against measurements. In compounds, activation energies were on average 51% off the measured ones, and 9 of 10 were too high. That misses our mark for the values. In tests, a final mesh 1.6 times as dense moved 9 solution energies by 0.03 eV on average (0.9% of their size, and 0.06 eV at most). Cells of twice the size moved 15 solution energies by 0.05 eV on average (1.4% of their size, and 0.19 eV at most). VASP in our DFT code's place moved 9 solution energies by 0.01 eV on average (0.3% of their size, and 0.03 eV at most).", "doubts": ["Some of these results are doubtful; see the notes after them."], "host": {"name": "RhAl", "structure": "CsCl type", "space_group": "Pm-3m (221)", "r²SCAN lattice constants, Å": [2.979, 2.979, 2.979], "r²SCAN bulk modulus, GPa": 213, "supercell": "108 sites, at least 12.64 Å from their images", "formation energy, eV per atom": {"r²SCAN": -1.16, "PBEsol": -1.09, "RPBE": -1.06, "optB86b-vdW": -1.07}, "r²SCAN mean Bader charges, e": {"Rh": -2.15, "Al": 2.15}, "r²SCAN chemical potentials, in eV from the pure elements'": {"Rh-rich (where Al vacancies cost nothing)": {"Rh": -0.2, "Al": -2.13}, "Al-rich (where Rh vacancies cost nothing)": {"Rh": -1.98, "Al": -0.34}}}, "sites": {"on the Rh site": {"solution energy, eV": {"against pure Rh": {"r²SCAN": 2.32, "PBEsol": 2.31, "RPBE": 2.22, "optB86b-vdW": 2.25}, "Rh-rich (where Al vacancies cost nothing)": {"r²SCAN": 2.12, "PBEsol": 2.31, "RPBE": 1.98, "optB86b-vdW": 2.13}, "Al-rich (where Rh vacancies cost nothing)": {"r²SCAN": 0.34, "PBEsol": 0.37, "RPBE": 0.39, "optB86b-vdW": 0.4}}, "agreement": "r²SCAN, PBEsol, RPBE and optB86b-vdW put its value against pure Rh from 2.22 to 2.32 eV, a spread of 4% of r²SCAN's value.", "in r²SCAN": {"guest's nearest atoms' distances, Å": {"Al": [2.64, 2.64, 2.64, 2.64, 2.64, 2.64, 2.64, 2.64], "Rh": [2.98, 2.98, 2.98, 2.98, 2.98, 2.99]}, "guest's Bader charge, e": 0.86, "guest's Bader volume, Å³": 11.2, "guest's moment, μB": 1.32, "relaxation volume, Å³": 5.4, "those distances in the perfect crystal, Å": {"Al": [2.58, 2.58, 2.58, 2.58, 2.58, 2.58, 2.58, 2.58], "Rh": [2.98, 2.98, 2.98, 2.98, 2.98, 2.98]}, "guest's distance from the site, Å": 0.0, "largest move of a host atom, Å": 0.06, "strain energy of the fixed cell, eV": 0.01, "atoms around the guest (x y z from it, Å)": "Al -1.52 1.52 -1.52; Al -1.52 -1.52 1.52; Al 1.52 1.52 -1.52; Al -1.52 -1.52 -1.52; Al 1.52 -1.52 -1.52; Al 1.52 -1.52 1.52; Al -1.52 1.52 1.52; Al 1.52 1.52 1.52; Rh -2.98 0.00 0.00; Rh 0.00 -2.98 0.00; Rh 0.00 2.98 0.00; Rh 0.00 0.00 -2.98; Rh 2.98 0.00 0.00; Rh 0.00 0.00 2.99"}}, "on the Al site": {"solution energy, eV": {"against pure Al": {"r²SCAN": 0.48, "PBEsol": 0.48, "RPBE": 0.47, "optB86b-vdW": 0.43}, "Rh-rich (where Al vacancies cost nothing)": {"r²SCAN": -1.65, "PBEsol": -1.7, "RPBE": -1.42, "optB86b-vdW": -1.59}, "Al-rich (where Rh vacancies cost nothing)": {"r²SCAN": 0.13, "PBEsol": 0.24, "RPBE": 0.17, "optB86b-vdW": 0.14}}, "agreement": "r²SCAN, PBEsol, RPBE and optB86b-vdW put its value against pure Al from 0.43 to 0.48 eV, a spread of 10% of r²SCAN's value.", "in r²SCAN": {"guest's nearest atoms' distances, Å": {"Rh": [2.59, 2.59, 2.59, 2.59, 2.59, 2.59, 2.59, 2.6], "Al": [2.99, 2.99, 2.99, 2.99, 2.99, 2.99]}, "guest's Bader charge, e": 1.53, "guest's Bader volume, Å³": 8.6, "guest's moment, μB": 0.0, "relaxation volume, Å³": 3.4, "those distances in the perfect crystal, Å": {"Rh": [2.58, 2.58, 2.58, 2.58, 2.58, 2.58, 2.58, 2.58], "Al": [2.98, 2.98, 2.98, 2.98, 2.98, 2.98]}, "guest's distance from the site, Å": 0.0, "largest move of a host atom, Å": 0.02, "strain energy of the fixed cell, eV": 0.01, "atoms around the guest (x y z from it, Å)": "Rh -1.50 -1.50 1.50; Rh -1.50 -1.50 -1.50; Rh 1.50 -1.50 -1.50; Rh 1.50 -1.50 1.50; Rh -1.50 1.50 1.50; Rh -1.50 1.50 -1.50; Rh 1.50 1.50 -1.50; Rh 1.50 1.50 1.50; Al 0.00 0.00 2.99; Al 0.00 0.00 -2.99; Al -2.99 0.00 0.00; Al 0.00 -2.99 0.00; Al 2.99 0.00 0.00; Al 0.00 2.99 0.00"}}}, "compared": {"Rh-rich (where Al vacancies cost nothing)": {"lowest of these sites": {"r²SCAN": "Al site", "PBEsol": "Al site", "RPBE": "Al site", "optB86b-vdW": "Al site"}, "each route's highest saddle over the guest on its lowest site, or in a pair with a vacancy where that lies lower, eV": {"by Rh vacancies": {"r²SCAN": 9.16, "PBEsol": 9.46, "RPBE": 8.19, "optB86b-vdW": 8.83}, "by Al vacancies": {"r²SCAN": 2.84, "PBEsol": 2.78, "RPBE": 2.54, "optB86b-vdW": 2.69}}, "such a pair's depth under the lowest site, with its vacancy paid for and with no clusters, eV": {"on Al sites": {"r²SCAN": 0.09, "PBEsol": 0.05, "RPBE": 0.07, "optB86b-vdW": 0.08}}, "lowest of these routes": {"r²SCAN": "by Al vacancies", "PBEsol": "by Al vacancies", "RPBE": "by Al vacancies", "optB86b-vdW": "by Al vacancies"}}, "Al-rich (where Rh vacancies cost nothing)": {"lowest of these sites": {"r²SCAN": "Al site", "PBEsol": "Al site", "RPBE": "Al site", "optB86b-vdW": "Al site"}, "each route's highest saddle over the guest on its lowest site, or in a pair with a vacancy where that lies lower, eV": {"by Rh vacancies": {"r²SCAN": 3.72, "PBEsol": 3.64, "RPBE": 3.36, "optB86b-vdW": 3.55}, "by Al vacancies": {"r²SCAN": 4.53, "PBEsol": 4.7, "RPBE": 4.05, "optB86b-vdW": 4.34}}, "such a pair's depth under the lowest site, with its vacancy paid for and with no clusters, eV": {"on Rh sites": {"r²SCAN": -0.06, "PBEsol": 0.03, "RPBE": -0.08, "optB86b-vdW": -0.11}}, "lowest of these routes": {"r²SCAN": "by Rh vacancies", "PBEsol": "by Rh vacancies", "RPBE": "by Rh vacancies", "optB86b-vdW": "by Rh vacancies"}}}, "notes_on_the_results": {"doubts": ["The route by Rh vacancies has doubts, which its own record lists."]}, "run_times": ["r²SCAN relaxation of the perfect supercell, in our DFT code (108 atoms): 87 s on 16 vCPUs (AMD EPYC).", "r²SCAN single points at the full cutoff, on the fine mesh with a search for lower electronic states, and on the coarse mesh, in our DFT code, 3 runs (108 atoms): 35 to 48 s each on one H100.", "single points in PBEsol, RPBE, optB86b-vdW, in our DFT code, 3 runs (108 atoms): 11 to 27 s each on one H100.", "relaxations of a reference crystal or molecule in each functional, in our DFT code, 8 runs (1 to 2 atoms): 5 to 16 s each on 8 vCPUs (AMD EPYC).", "a search for single sites' forms with the learned potential PET-OMat-S 1.0, which only proposes structures, 2 runs (108 atoms): 25 to 37 s each on 4 vCPUs (Intel Xeon).", "r²SCAN relaxations of one site, in our DFT code, 2 runs (108 atoms): 100 to 198 s each on 8 vCPUs (AMD EPYC)."]}